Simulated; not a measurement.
{"formula": "Gd2Zr2O7", "space_group": "P2_1/c", "property": "electric field gradients and quadrupole couplings", "method": {"name": "r²SCAN", "program": "dft", "known_error": "In our tests on 74 crystals, none a known magnet or with a U, 83 quadrupole couplings lay typically 10% from the measured ones, but small ones can be far off, and in four salts with nearly degenerate d orbitals Fe's Mössbauer splittings were mostly 1.6 to 3 times too large."}, "notes": ["The gradients are for atoms at rest. Vzz is the tensor's principal value of largest size. A coupling is the size of eQVzz/h, for the isotope's tabulated quadrupole moment Q (Stone, IAEA, INDC(NDS)-0833, 2021). A site's number counts its element's sites in the structure's order.", "Spin–orbit coupling is left out, which can move the gradients at and beside Gd. In our tests it moved some heavy elements' by next to nothing, and Bi's in Bi₂Se₃ by over half.", "The gradient at Gd1 and Gd2 is less sure than the known error says: in our tests on three metals, Gd's was 0.4 to 1.6 times the measured one.", "The gradients are those of the magnetic state, whose order, uneven filling of the orbitals or slight distortion can give a site a gradient or an asymmetry that the structure's symmetry forbids. Where it makes a site's atoms differ, the largest is given. An NQR line leaves out the hyperfine field of that order, which would split it.", "The remaining notes are on the crystal's structure and ground state.", "The gap in r²SCAN is typically 20 to 30% too narrow, by our tests.", "r²SCAN can choose the wrong magnetic order, or give one to a crystal that really has none."], "caution": "Some of these results are doubtful; see the notes after them.", "structure": {"cell": {"a": 7.233, "b": 6.78, "c": 12.784, "beta": 105.23}, "sites": [["Gd", "4e", 0.0299, 0.0926, 0.3591], ["Gd", "4e", 0.1795, 0.1379, 0.1111], ["Zr", "4e", 0.3071, 0.5889, 0.3884], ["Zr", "4e", 0.4414, 0.6083, 0.1066], ["O", "4e", 0.0655, 0.7366, 0.8287], ["O", "4e", 0.0873, 0.0853, 0.9212], ["O", "4e", 0.1812, 0.052, 0.5425], ["O", "4e", 0.2975, 0.1403, 0.2951], ["O", "4e", 0.3106, 0.596, 0.232], ["O", "4e", 0.4088, 0.5797, 0.5759], ["O", "4e", 0.453, 0.6592, 0.9394]], "relaxed_in": "r²SCAN", "starting_structure": "a calculated one from the Alexandria database"}, "values": {"sites": {"Gd1": {"Vzz_1e21_V_per_m2": -13.2, "asymmetry": 0.16, "isotope": "155Gd", "quadrupole_coupling_size_MHz": 405, "highest_NQR_line_MHz": 203}, "Gd2": {"Vzz_1e21_V_per_m2": 20.3, "asymmetry": 0.92, "isotope": "155Gd", "quadrupole_coupling_size_MHz": 623, "highest_NQR_line_MHz": 352}, "Zr1": {"Vzz_1e21_V_per_m2": 9.62, "asymmetry": 0.3, "isotope": "91Zr", "quadrupole_coupling_size_MHz": 40.9, "highest_NQR_line_MHz": 12.1}, "Zr2": {"Vzz_1e21_V_per_m2": -7.77, "asymmetry": 0.99, "isotope": "91Zr", "quadrupole_coupling_size_MHz": 33.1, "highest_NQR_line_MHz": 8.76}, "O1": {"Vzz_1e21_V_per_m2": -2.07, "asymmetry": 0.77, "Vzz_axis": "at 81° to its shortest bond (to Zr)", "isotope": "17O", "quadrupole_coupling_size_MHz": 1.28, "highest_NQR_line_MHz": 0.352}, "O2": {"Vzz_1e21_V_per_m2": 1.57, "asymmetry": 0.49, "Vzz_axis": "at 28° to its shortest bond (to Zr)", "isotope": "17O", "quadrupole_coupling_size_MHz": 0.974, "highest_NQR_line_MHz": 0.28}, "O3": {"Vzz_1e21_V_per_m2": 1.6, "asymmetry": 0.51, "Vzz_axis": "at 49° to its shortest bond (to Zr)", "isotope": "17O", "quadrupole_coupling_size_MHz": 0.991, "highest_NQR_line_MHz": 0.284}, "O4": {"Vzz_1e21_V_per_m2": 1.54, "asymmetry": 0.62, "Vzz_axis": "at 90° to its shortest bond (to Zr)", "isotope": "17O", "quadrupole_coupling_size_MHz": 0.952, "highest_NQR_line_MHz": 0.268}, "O5": {"Vzz_1e21_V_per_m2": 1.73, "asymmetry": 0.93, "Vzz_axis": "at 46° to its shortest bond (to Zr)", "isotope": "17O", "quadrupole_coupling_size_MHz": 1.07, "highest_NQR_line_MHz": 0.287}, "O6": {"Vzz_1e21_V_per_m2": 2.32, "asymmetry": 0.66, "Vzz_axis": "at 54° to its shortest bond (to Zr)", "isotope": "17O", "quadrupole_coupling_size_MHz": 1.44, "highest_NQR_line_MHz": 0.403}, "O7": {"Vzz_1e21_V_per_m2": -2.66, "asymmetry": 0.23, "Vzz_axis": "at 83° to its shortest bond (to Zr)", "isotope": "17O", "quadrupole_coupling_size_MHz": 1.65, "highest_NQR_line_MHz": 0.489}}}, "ground_state": {"method": "r²SCAN", "program": "dft", "energy_above_hull_meV_per_atom": 98, "magnetic_order": "ferrimagnetic", "kind_of_order_is_decided_in_this_method": false}, "notes_on_the_results": {"notes": ["By Löwdin's projections, O1's p orbital along the axis of Vzz holds 1.68 electrons, and the two across it 1.65 each on average; O6's p orbital along the axis of Vzz holds 1.66 electrons, and the two across it 1.69 each on average; O7's p orbital along the axis of Vzz holds 1.71 electrons, and the two across it 1.64 each on average. These counts move charge from anions to cations, so they compare only between sites with like neighbours, and to about 0.03 electron. In our tests an imbalance of under 0.2 electron followed the gradient poorly.", "Where the asymmetry is near 1, Vzz's sign and axis say little.", "The remaining notes are on the crystal's structure and ground state.", "Another structure of this formula, one from the Materials Project in space group Fd-3m, lies 79 meV per atom below the crystal.", "The magnetic order is undecided, since the lowest states are too close to rank with confidence. Its opposed Gd moments are equal, as in an antiferromagnet, and it counts as ferrimagnetic only because no symmetry relates their sites."]}, "run_times": {"this_property": ["r²SCAN single point with electric field gradients (44 atoms, 72 k-points, spin-polarised): 2.0 min on 16 vCPUs (Intel Xeon).", "r²SCAN single point (44 atoms, 72 k-points, spin-polarised): 1.7 min on 16 vCPUs (AMD EPYC).", "Together these used 59 vCPU-minutes."]}}